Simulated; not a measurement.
{"formula": "CsTi(C2O4)2·5H2O", "space_group": "P2_1/m", "property": "refractive index and optical absorption", "method": {"name": "r²SCAN+U+rVV10 by independent particles, moved to HSE06's gap, without excitons, local fields, phonons or spin–orbit coupling", "program": "dft", "known_error": "We have no test on magnets, and in our tests on 54 other crystals with direct gaps over 1.2 eV, it missed the refractive index measured below the gap by 3% on average."}, "notes": ["In a magnet one shift for all transitions is crude, and those within an ion's own shell, which colour many such crystals, are missing. Local fields would lower the index and the absorption most for light polarised perpendicular to its layers. In our tests on four layered semiconductors, that index less the one within the layers was 0.2 to 0.6 too high, so a large birefringence may be half the real one, and a small one many times too small or of the wrong sign.", "The onsets share the error of HSE06's gap. In our tests on seven magnetic oxides of Ti or V, HSE06's gap was 0.9 to 2.2 eV wider than the measured one.", "Coordinates of k are in the reciprocal axes of the conventional cell.", "The remaining notes are on the crystal's structure and ground state.", "r²SCAN+U+rVV10 can choose the wrong magnetic order, or give one to a crystal that really has none.", "A U can give moments to a compound with one d electron that really has none, as it does the metal SrVO₃, and VO₂, whose ions really pair."], "caution": "The crystal's structure or ground state is in some doubt; see the notes after the results.", "structure": {"cell": {"a": 6.222, "b": 11.469, "c": 7.958, "beta": 97.79}, "sites": [["Cs", "2e", 0.0597, 0.25, 0.2168], ["Ti", "2e", 0.3398, 0.25, 0.724], ["H", "4f", 0.0639, 0.678, 0.3724], ["H", "4f", 0.1898, 0.5308, 0.2332], ["H", "4f", 0.2416, 0.5049, 0.428], ["H", "4f", 0.3194, 0.679, 0.0602], ["H", "4f", 0.4649, 0.6817, 0.5553], ["C", "4f", 0.2708, 0.0316, 0.9077], ["C", "4f", 0.3405, 0.5102, 0.7405], ["O", "2e", 0.0191, 0.25, 0.61], ["O", "2e", 0.48, 0.25, 0.5021], ["O", "2e", 0.6447, 0.25, 0.8716], ["O", "4f", 0.1309, 0.5352, 0.341], ["O", "4f", 0.243, 0.5399, 0.0208], ["O", "4f", 0.248, 0.1407, 0.9168], ["O", "4f", 0.3622, 0.6155, 0.7142], ["O", "4f", 0.3708, 0.0729, 0.6404]], "relaxed_in": "r²SCAN+U+rVV10 (U = 1.4 eV on Ti)", "starting_structure": "a measured one from the Crystallography Open Database"}, "values": {"refractive_index_at_long_wavelengths": 1.65, "electronic_permittivity": 2.74, "refractive_index_at_589_nm": 1.68, "refractive_index_at_589_nm_by_polarisation": {"at 20° from a": 1.53, "at 13° from c": 1.65, "along b": 1.87}, "birefringence_at_long_wavelengths": 0.291, "birefringence_at_589_nm": 0.342, "abbe_number": 21, "onset_of_direct_absorption_at_1_per_μm_eV": 3.05, "onset_above_band_gap_eV": 0.01, "onset_of_direct_absorption_at_10_per_μm_eV": 6.23, "direct_absorption_at_589_nm_per_μm": 0, "efficiency_of_an_ideal_solar_cell_0.5_μm_thick_by_direct_absorption_percent": 3.6}, "ground_state": {"method": "r²SCAN+U+rVV10", "program": "dft", "energy_above_hull_meV_per_atom": 39, "magnetic_order": "ferromagnetic", "kind_of_order_is_decided_in_this_method": false}, "notes_on_the_results": {"notes": ["Every transition is moved up by 1.02 eV, which makes the least direct gap 3.05 eV, as in HSE06. That is also its band gap, to within 0.02 eV.", "The transition across r²SCAN+U+rVV10's least direct gap, at a point near k = (0.22, 0, 0), is weak: its Kane energy 2|p|²/m is 0.18 eV, as a mean over polarisations. No transition at that point up to 3.0 eV higher has a mean Kane energy of 1 eV.", "Some polarisation reaches 1 per μm at 3.05 eV, and each has done so by 5.17 eV. But they don't all reach it at once until 5.60 eV.", "Up to 10 eV, the mean ε₂, smoothed by 0.1 eV, has 6 peaks, of which the lowest in energy and the most prominent are 0.55 at 3.2 eV, 0.57 at 3.6 eV, 2.7 at 6.8 eV and 1.8 at 9.3 eV.", "The mean indices, the absorption, its onsets and the efficiency are from n and k averaged over the three principal polarisations, whose permittivities are the eigenvalues of the complex tensor. The electronic permittivity is the mean of those eigenvalues in the static limit, and so needn't be the mean index squared.", "Sunlight (AM1.5G) offers 1.6 mA/cm² above the band gap of 3.04 eV, of which a film 500 nm thick on a mirror, with no reflection at its front, absorbs 1.4. With only the radiative loss of a perfect absorber with that gap, a film's efficiency would be 3.6%.", "The remaining notes are on the crystal's structure and ground state.", "Its volume ends 6% smaller than in the measured structure from which it began. The calculation leaves out thermal and zero-point expansion.", "The magnetic order is undecided, since the lowest states are too close to rank with confidence.", "The gap depends on the order: in r²SCAN+U+rVV10 and on the same k-points, another state, with opposed spins and no net moment, has a gap that is 0.08 eV wider."]}, "run_times": {"this_property": ["HSE06 single point with band energies (58 atoms, 20 k-points, bands at 7 k-points, spin-polarised): 57 s on 32 vCPUs (AMD EPYC).", "r²SCAN+U+rVV10 single point with independent-particle optics (58 atoms, 72 k-points, 274 bands, k·p interpolation between the k-points, spin-polarised): 2.5 min on 16 vCPUs (AMD EPYC).", "r²SCAN+U+rVV10 single point with independent-particle optics (58 atoms, 72 k-points, 1 k-point for the optics, 85 empty bands, spin-polarised): 92 s on 16 vCPUs (AMD EPYC).", "Together these used 94 vCPU-minutes."]}}